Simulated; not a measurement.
{"formula": "MgFe2O2(BO3)", "space_group": "Pbam", "property": "relaxed structure and formation energy", "method": {"name": "r²SCAN+U (U = 2.5 eV on Fe)", "program": "dft", "known_error": "On oxides and halides with a U in our tests, it missed measured formation enthalpies by 0.03 eV per atom and volumes by 1% on average. Its competing phases and elements may have used any of our builds. Put on one zero, their energies agreed within 0.13 meV per atom in nine of ten, but about one magnetic run in fifty ended in another state."}, "notes": ["A learned potential took the relaxation's first steps, and DFT finished it. No distortion of lower symmetry was looked for, except any that an order of spins or orbitals brings, so the crystal may be unstable against one.", "The hull is built from a list of measured and predicted phases of these elements, in the same method. Most of those were relaxed by a learned potential and then loosely by DFT, which in a few left the potential's cell as it was.", "The energies of the metals with a U, and of O₂, F₂ and Cl₂, each have a shift that is fitted to measured formation enthalpies.", "A label such as Fe1 counts that element's sites, in the structure's order.", "The formation energy is relative to hcp Mg, Fe's fitted energy, α-rhombohedral B and O₂'s fitted energy.", "Our list of phases has no other structure of this formula, so none was compared.", "Its gap is called direct or indirect in the zone of the magnetic cell, which is twice as large as the crystal's primitive cell and folds its bands.", "In our tests on oxides, the gap in r²SCAN with a U missed measured ones by 0.5 eV on average, and was about as often too wide as too narrow.", "r²SCAN+U can choose the wrong magnetic order, or give one to a crystal that really has none."], "caution": "Some of these results are doubtful; see the notes after them.", "values": {"formation_energy_eV_per_atom": -2.28, "energy_above_hull_meV_per_atom": 0, "band_gap_eV": 1.28, "gap_is_direct": true, "least_direct_gap_eV": 1.28, "density_g_per_cm3": 4.28, "volume_Å3_per_atom": 9.77, "magnetic_order": "antiferromagnetic", "kind_of_order_is_decided_in_this_method": true, "net_moment_μB_per_formula_unit": 0.0, "dimensions_of_bonding": 3, "is_polar": false, "nearest_neighbours_Å": {"B–O": 1.37, "Mg–O": 1.98, "Fe–O": 2.0}, "neighbours": {"Mg": "6 O at 1.98 to 2.14 Å [MgO₆ octahedron, angles 82 to 99°]", "Fe1": "6 O (2 at 2.01 and 4 at 2.22 Å) [FeO₆ octahedron, uneven bonds, angles 82 to 98°]", "Fe2": "6 O (4 at 2.11 and 2 at 2.14 Å) and 2 Fe at 2.76 Å [FeO₆ octahedron, angles 82 to 98°]", "Fe3": "6 O at 2.00 to 2.10 Å and 1 Fe at 2.76 Å [FeO₆ octahedron, angles 82 to 99°]", "B": "3 O (1 at 1.37, 1 at 1.38 and 1 at 1.39 Å)", "O1": "1 Mg at 1.98 Å and 3 Fe (2 at 2.00 and 1 at 2.01 Å)", "O2": "4 Fe (2 at 2.06 and 2 at 2.11 Å) and 1 Mg at 2.06 Å", "O3 and O4": "1 B at 1.38 to 1.39 Å, 2 Mg at 2.12 to 2.14 Å and 1 Fe at 2.10 to 2.14 Å", "O5": "1 B at 1.37 Å and 3 Fe (1 at 2.07 and 2 at 2.22 Å)"}, "shortest_distances_of_other_pairs_Å": {"Mg–Mg": 3.06, "Mg–Fe": 3.15}, "lowest_mixture_of_other_formulas": [{"formula": "Fe3O2(BO3)", "space_group": "Pbam", "share_of_atoms": 0.5, "formation_energy_eV_per_atom": -1.913, "structure_is_from": "the Materials Project"}, {"formula": "Mg2FeO2(BO3)", "space_group": "Pbam", "share_of_atoms": 0.5, "formation_energy_eV_per_atom": -2.636, "structure_is_from": "the Materials Project"}], "energy_above_that_mixture_meV_per_atom": -6}, "structure": {"cell": {"a": 9.336, "b": 12.322, "c": 3.058}, "sites": [["Mg", "4g", 0.0013, 0.2769, 0], ["Fe", "2a", 0, 0, 0], ["Fe", "2d", 0, 0.5, 0.5], ["Fe", "4h", 0.2435, 0.8886, 0.5], ["B", "4h", 0.2327, 0.1427, 0.5], ["O", "4g", 0.1101, 0.8596, 0], ["O", "4g", 0.1149, 0.4203, 0], ["O", "4h", 0.1198, 0.6479, 0.5], ["O", "4h", 0.1523, 0.2373, 0.5], ["O", "4h", 0.1618, 0.0449, 0.5]], "relaxed_in": "r²SCAN+U (U = 2.5 eV on Fe)", "before_relaxation": {"source": "a calculated one from the Materials Project", "space_group": "Pbam", "cell": {"a": 9.456, "b": 12.479, "c": 3.084}, "sites": [["Mg", "4g", 0.0002, 0.2774, 0], ["Fe", "2a", 0, 0, 0], ["Fe", "2d", 0, 0.5, 0.5], ["Fe", "4h", 0.2433, 0.8869, 0.5], ["B", "4h", 0.2316, 0.1412, 0.5], ["O", "4g", 0.1108, 0.8579, 0], ["O", "4g", 0.116, 0.4176, 0], ["O", "4h", 0.1219, 0.6463, 0.5], ["O", "4h", 0.1517, 0.2355, 0.5], ["O", "4h", 0.1606, 0.0434, 0.5]]}}, "notes_on_the_results": {"notes": ["Through its 6 O, Mg shares edges with 2 Mg and 4 Fe, and corners with 3 Fe and 4 B. Through its 6 O, Fe1 shares edges with 6 Fe, and corners with 2 Mg and 4 B. Through its 6 O, Fe2 shares edges with 4 Mg and 4 Fe, and corners with 4 Fe (Fe–O–Fe 162°) and 2 B. Through its 6 O, Fe3 shares edges with 2 Mg and 5 Fe, and corners with 2 Mg, 2 Fe (Fe–O–Fe 162°) and 2 B. Through its 3 O, B shares corners with 4 Mg and 5 Fe.", "The relaxed crystal is itself among the listed phases, one from the Materials Project, and the Materials Project or the COD lists a sample in its space group.", "In its magnetic order, a distortion shifts atoms by up to 0.02 Å, which is averaged out in the structure that is given.", "Occupations of the d shells' natural orbitals, out of 1 for each spin, with U = 2.5 eV on Fe: Fe1, majority 1.00 × 4, 0.99 and minority 0.99, 0.14, 0.07, 0.04 × 2; Fe2, majority 1.00 × 3, 0.99, 0.98 and minority 0.86, 0.14, 0.13, 0.04 × 2; Fe3, majority 1.00 × 3, 0.99 × 2 and minority 0.27, 0.24, 0.14, 0.08, 0.07.", "The electrons with a U may settle in several states, and this is the lowest that a search found in this cell."]}, "run_times": {"relaxation_and_ground_state": ["The learned potential PET-OMat, first guess at the structure, which DFT may not use (36 atoms): 9 s on 4 vCPUs (AMD EPYC).", "r²SCAN+U single point, 4 runs (36 atoms): from 15 s (32 k-points, light settings) to 44 s (24 k-points, spin-polarised) on 4 vCPUs (AMD EPYC), summing to 2.2 min.", "r²SCAN+U single point, 58 runs (spin-polarised): from 9 s (36 atoms, 32 k-points, light settings) to 1.9 min (72 atoms, 72 k-points) on 16 vCPUs (AMD EPYC), summing to 24 min.", "r²SCAN+U search for the lowest filling of the orbitals, 2 runs (spin-polarised, light settings): 2.3 min (72 atoms, 4 k-points) and 11 min (36 atoms, 10 k-points) on 4 vCPUs (AMD EPYC).", "r²SCAN+U relaxation, 3 runs (spin-polarised): from 36 s (36 atoms, 60 k-points, 6 steps) to 82 s (72 atoms, 12 k-points, 6 steps) on 16 vCPUs (AMD EPYC), summing to 3.3 min.", "r²SCAN+U single point with band energies, 2 runs (72 atoms, 72 k-points, spin-polarised): 2.0 min (bands at 4 k-points) and 3.9 min (bands at 54 k-points) on 16 vCPUs (AMD EPYC).", "Together these used 10 vCPU-hours."]}}